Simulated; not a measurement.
{"formula": "BiCrTe2", "space_group": "R-3m", "property": "magnetic ground state among collinear orders", "method": {"name": "r²SCAN+rVV10", "program": "dft", "known_error": "On metals of V to Ni other than oxides and halides in our tests, it told rightly whether a magnet has a net moment or is an antiferromagnet in 82 of 96, made strong magnets' net moments 14% too large on average, and gave moments to 13 of 22 that have no magnetic order. Its competing phases and elements may have used any of our builds. Put on one zero, their energies agreed within 0.13 meV per atom in nine of ten, but about one magnetic run in fifty ended in another state."}, "notes": ["The moments are spins alone, and a site's is that within a sphere whose radius is about 0.4 of its atom's shortest bond.", "The values with spin–orbit coupling rest on a further run, with no atom moved and the spins started along c. All the others leave it out.", "Plain r²SCAN's moments in the antiferromagnetic metals that we tested were about right where the measured ones are large, but 1 to 2 μB too high where those are about 2 μB or less. Plain r²SCAN also gives moments, small or large, to many metals that have no magnetic order."], "caution": "Some of these results are doubtful; see the notes after them.", "values": {"magnetic_order": "antiferromagnetic", "kind_of_order_is_decided_in_this_method": false, "net_moment_μB_per_formula_unit": 0.0, "site_moments_μB": {"Bi": [0.03, -0.03, 0.0], "Cr": [3.04, -3.04], "Te": [0.12, -0.12]}, "with_spin_orbit": {"sizes_of_spin_moments_μB": {"Cr": 3.03}}, "without_it_on_the_same_k_points": {"sizes_of_spin_moments_μB": {"Cr": 3.04}}, "list_of_orders": [{"order": "the ground state's order (spins opposed in none of the Cr–Cr pairs at 3.83 Å, none at 6.63 Å and half at 9.54 Å)", "energy_meV_per_magnetic_atom": -2.3}, {"order": "spins opposed in none of the Cr–Cr pairs at 3.83 Å, none at 6.63 Å and all at 9.54 Å", "energy_meV_per_magnetic_atom": -1.7}, {"order": "parallel spins", "energy_meV_per_magnetic_atom": 0}, {"order": "spins opposed in 1/3 of the Cr–Cr pairs at 3.83 Å, 2/3 at 6.63 Å and 5/6 at 9.54 Å", "energy_meV_per_magnetic_atom": 9.7}]}, "structure": {"cell": {"a": 3.83, "c": 27.826}, "sites": [["Bi", "3a", 0, 0, 0], ["Cr", "3b", 0, 0, 0.5], ["Te", "6c", 0, 0, 0.1114]], "relaxed_in": "r²SCAN+rVV10", "starting_structure": "a calculated one from the Alexandria database"}, "ground_state": {"method": "r²SCAN+rVV10", "program": "dft", "energy_above_hull_meV_per_atom": 106}, "notes_on_the_results": {"notes": ["By their coarse meshes of k-points, the list's energies can be several meV off.", "The magnetic order is undecided, since the lowest states are too close to rank with confidence. One of them has a net moment of 3.0 μB per formula unit, and the values are for another. Spins are parallel out to 7.66 Å, and opposed in half of the Cr–Cr pairs at 9.54 Å and in none at 10.13 Å. The spins form (001) layers 9.3 Å apart, two up and two down.", "This is the lowest state found from 11 collinear starts. The list's distances and energies, per Cr, are from rougher runs with fewer k-points, on the structure relaxed from parallel spins. With the full k-points, and relaxed only where that promised a gain, this state lies 1.2 meV per Cr below parallel spins. Relaxing this order promised next to no gain, so its structure is the one to which the parallel start relaxed. The list leaves out further states, from +24 up."]}}